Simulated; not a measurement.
{"formula": "Ba4RhSbO8", "space_group": "Cmmm", "property": "point defect", "of": {"defect": "interstitial Rh"}, "method": {"name": "HSE06 supercell at one k-point, with the atoms held where r²SCAN left them after a search in PBEsol, and corrected for its size", "program": "VASP 6.6.1, with our DFT code for the band gap and the permittivities, and pydefect 0.10.1 for the correction"}, "notes": ["Charges from +3 to +1 were calculated, in a supercell of 84 atoms whose images lie 11.5 Å apart. There, at one mean-value k-point, away from Γ, VASP relaxed ten defect structures with PBEsol, and then, with r²SCAN, the best at each charge that the defect held. A relaxation stops, often at its first step in the second functional, once it is predicted to gain under 4 meV more in the first or 8 meV in the second, and that gain is counted. One that runs out of steps may have up to 50 meV left. The size correction (after Kumagai and Oba) uses a static permittivity of 12.8 to 15.8 by axis.", "Where Rh has a partly filled d or f shell, its levels are less sure, since its structures and spins come from semilocal functionals, and a hybrid too can misplace such a shell.", "Each charge's spin was chosen at a k-point that splits degenerate levels, and in PBEsol unless another came close there, so a higher one may be the true one. Only its likeliest places were calculated, so a lower one may have been missed. Only the nearest neighbours are listed, so longer bonds may be left out."], "caution": "Some of these results are doubtful; see the notes after them.", "structure": {"cell": {"a": 5.76, "b": 13.321, "c": 5.76}, "sites": [["Ba", "4i", 0, 0.3535, 0], ["Ba", "4j", 0, 0.144, 0.5], ["Rh", "2a", 0, 0, 0], ["Sb", "2c", 0.5, 0, 0.5], ["O", "4i", 0, 0.158, 0], ["O", "4j", 0, 0.3509, 0.5], ["O", "8o", 0.2535, 0, 0.2576]], "relaxed_in": "r²SCAN", "starting_structure": "a guess, made by putting other elements into another crystal's structure, and relaxing or resizing it with learned potentials"}, "values": {"host_band_gap_eV": 1.84, "stable_charges": [2, 1, 0], "further_charges_may_be_stable": true, "transition_levels": [{"charges": "+2/+1", "above_valence_band_eV": 0.43, "below_conduction_band_eV": 1.42}, {"charges": "+1/0", "above_valence_band_eV": null, "below_conduction_band_eV": null}]}, "ground_state": {"method": "r²SCAN", "program": "our DFT code", "energy_above_hull_meV_per_atom": 0, "magnetic_order": "none"}, "notes_on_the_results": {"notes": ["VASP then ran HSE06 on two of the defect's structures and on the perfect cell, with the atoms held. Those are the states that were stable in r²SCAN or might become so, with any other spin that lay lowest in PBEsol but that neither of the two could hold, and the hybrid hasn't tested any other charge. The valence-band top is the perfect cell's highest level, moved by r²SCAN's step from its k-point to the true top, and the gap of 1.8 eV is HSE06's by our DFT code. These values leave out spin–orbit coupling, which narrows the ground state's gap by 0.02 eV.", "As the Fermi level rises through the gap, the defect's charge goes from +2 to +1, then 0. (+2/+1) lies 0.43 eV above the valence-band top and 1.42 eV below the conduction-band bottom. (+1/0) isn't settled: at a charge of 0, not every starting structure settled in the search for a distortion that traps its electron. It isn't known whether the defect can turn negative.", "Counting from the valence-band top, the study from r²SCAN's energies, in the same gap, has (+2/+1) at 0.74 eV; (+1/0) not settled.", "At a charge of +2, with one unpaired electron and 62% of the atoms' spin on one Rh, it has 3 O at 1.96 to 2.06 Å, and one Ba atom has moved 0.9 Å away from it. At a charge of +1, it has 3 O at 2.07 to 2.14 Å, and one Ba atom has moved 0.8 Å away from it.", "At a charge of +2, HSE06 leaves a force of 0.9 eV/Å, net of any in the perfect cell, on an atom, so that state might gain up to some tenths of an eV by relaxing.", "In r²SCAN another spin lay about as low at a charge of +1. The hybrid may not have been run with that spin, so such a charge may be more stable than it seems here.", "The remaining notes are on the crystal's structure and ground state.", "In our tests on compounds of Rh, Ir, Pd, Pt or Au with oxygen or a halogen, so narrow a gap in r²SCAN was typically 45 to 65% narrower than HSE06's, which may itself be too wide."], "on_the_method": {"known_error": "This sort of defect wasn't checked systematically, but donors' levels deeper than 0.1 eV were 0.3 eV from measured ones on average, and anion vacancies' 0.5 eV."}}, "run_times": {"this_property": ["Our DFT code, r²SCAN single point (14 atoms, 48 k-points): 5 s on 4 vCPUs (AMD EPYC).", "Our DFT code, HSE06 single point with band energies (14 atoms, 90 k-points, bands at 4 k-points): 2.3 min on 16 vCPUs (Intel Xeon).", "Our DFT code, r²SCAN single point with band energies (14 atoms, 90 k-points, bands at 4 k-points): 10 s on 4 vCPUs (AMD EPYC).", "Our DFT code, r²SCAN DFPT Γ-point phonons, permittivity and Born charges with their ground state (14 atoms, 200 k-points, further k-points of its own for the field's response): 98 s on 16 vCPUs (AMD EPYC).", "pydefect, finite-size charge corrections, 16 runs: 2 to 3 s each on 4 vCPUs, summing to 34 s.", "Its runs, timed or not, include those on the perfect crystal, and the semilocal search for the defect's structures."]}}